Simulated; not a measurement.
{"formula": "Rb3Ag2CrF9", "space_group": "P-3m1", "property": "band gap", "method": {"name": "HSE06, without phonons or spin–orbit coupling", "program": "The DFT code, with its own PAW data", "known_error": "In our tests on 44 magnetic insulators of 3d metals, HSE06 missed the measured gap, mostly an edge of absorption, by 0.7 eV on average, and was usually too wide."}, "notes": ["HSE06 can hold up moments and open a false gap in a compound that is really a metal, as many with one d electron or a mixed valence are.", "The remaining notes are on the crystal's structure and ground state.", "r²SCAN+U can choose the wrong magnetic order, or give one to a crystal that really has none."], "caution": "The crystal's structure or ground state is in some doubt; see the notes after the results.", "structure": {"cell": {"a": 6.102, "c": 7.501}, "sites": [["Rb", "1a", 0, 0, 0], ["Rb", "2d", "1/3", "2/3", 0.3168], ["Ag", "2d", "1/3", "2/3", 0.8216], ["Cr", "1b", 0, 0, 0.5], ["F", "3e", 0.5, 0, 0], ["F", "6i", 0.149, 0.851, 0.6465]], "relaxed_in": "r²SCAN+U (U = 1 eV on Cr)", "starting_structure": "a calculated one from the Alexandria database"}, "values": {"band_gap_eV": 0.22, "gap_type": null, "least_direct_gap_eV": null, "sizes_of_the_largest_moments_within_atomic_spheres_μB": {"Cr": 2.59, "Ag": 0.33, "F": 0.2}}, "ground_state": {"method": "r²SCAN+U", "program": "dft", "energy_above_hull_meV_per_atom": 17, "band_gap_eV": 0.0, "magnetic_order": "ferromagnetic"}, "notes_on_the_results": {"notes": ["By itself the majority spin has a gap of 4.60 eV, and the minority spin one of 0.22.", "The band edges were sought over the whole zone, but the least direct gap wasn't.", "HSE06's state is the lowest that the DFT code found in a search among other orbitals, spin states and valences, in the ground state's cell and magnetic order.", "It lies 3.7 meV per atom below the state that HSE06 reaches without a search, which has no gap.", "Its electrons have less symmetry than the structure, which wasn't relaxed in that state.", "A distortion would probably widen the gap.", "The search can miss a lower state, and doesn't try orders of the charges or orbitals that need a larger cell.", "The gap is from a k-mesh of 100 points, and is 2% narrower on one of 294.", "The remaining notes are on the crystal's structure and ground state.", "The Cr ions lie on a symmetry axis and, by a rough count from the net moment, may have their d level partly filled. Uniform strains that split it led to no clearly lower state, but no run started from a Jahn–Teller distortion that alternates from ion to ion. So r²SCAN+U could have missed a gap that needs such a distortion, or an order of the orbitals or charges.", "The ground state's Fermi level lies about 0.2 eV below a gap of about 2.8 eV, with 1 hole between them for every 15 atoms.", "The crystal comes out as a metal with its U, which suits insulators: a U favours moments, and an order of charges or orbitals that would open a gap can be missed."]}, "run_times": {"this_property": ["HSE06 single point (15 atoms, 100 k-points, spin-polarised): 95 s on 16 vCPUs (Intel Xeon).", "HSE06 search for a lower state of the electrons (15 atoms, 100 k-points, spin-polarised): 12 min on 16 vCPUs (Intel Xeon).", "HSE06 single point with a search for the band edges (15 atoms, 100 k-points, spin-polarised): 2.3 min on 16 vCPUs (Intel Xeon).", "HSE06 single point with a search for the band edges, on a denser k-mesh (15 atoms, 294 k-points, spin-polarised): 6.2 min on 16 vCPUs (Intel Xeon).", "Together these used 5.8 vCPU-hours."]}}